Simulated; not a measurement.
{"formula": "ZnBe3Te4", "space_group": "P-43m", "property": "quasiparticle band gap", "method": {"name": "G₀W₀ from r²SCAN, without phonons or spin–orbit coupling, but for the values that name the coupling", "program": "dft", "known_error": "In our tests on 16 semiconductors with heavy atoms, none an oxide, G₀W₀ from r²SCAN missed the measured band gap by 0.2 eV on average without spin–orbit coupling, and by 0.13 with it."}, "notes": ["For the gap with spin–orbit coupling, each band edge is moved as the coupling moves it in r²SCAN.", "The DFT code gives the quasiparticle levels, and our own scripts extrapolate them in plane waves and k-points and interpolate them onto a denser mesh of k-points."], "values": {"band_gap_eV": 3.16, "gap_type": "direct", "valence_top_at": "Γ", "conduction_bottom_at": "Γ", "least_direct_gap_eV": 3.16, "numerical_error_eV": 0.06, "quasiparticle_weight_at_valence_top": 0.8, "quasiparticle_weight_at_conduction_bottom": 0.81, "gap_between_the_same_states_in_r²SCAN_eV": 2.26, "gap_between_the_same_states_with_bare_exchange_eV": 7.7, "band_gap_with_spin_orbit_eV": 2.88, "least_direct_gap_with_spin_orbit_eV": 2.88}, "structure": {"cell": {"a": 5.777}, "sites": [["Zn", "1a", 0, 0, 0], ["Be", "3c", 0, 0.5, 0.5], ["Te", "4e", 0.2595, 0.2595, 0.2595]], "relaxed_in": "r²SCAN", "starting_structure": "a calculated one, made by putting other elements into a structure from the Materials Project or the Crystallography Open Database and relaxing it with the learned potential PET-OMat"}, "ground_state": {"method": "r²SCAN", "program": "dft", "energy_above_hull_meV_per_atom": 17, "band_gap_eV": 2.26, "band_gap_with_spin_orbit_eV": 1.98, "magnetic_order": "none"}, "notes_on_the_results": {"notes": ["On 128 k-points, with the screening and the empty bands cut off at 100 eV, G₀W₀'s gap is an unconverged 3.03 eV. Extrapolating the mesh, from 32 and 128 points, changes that by 0.00 eV. Extrapolating the basis, by runs with harder PAW files and cutoffs of up to 260 eV on a coarser mesh, and by a remainder that is fitted to higher cutoffs in small cells, changes it by +0.13 eV. The numerical error is about ±0.06 eV, mostly from the basis."]}, "run_times": {"this_property": ["G₀W₀@r²SCAN quasiparticle energies with their ground state, 6 runs (8 atoms): from 9 s (2 k-points, 479 bands, 100 eV screening cutoff) to 1.7 min (2 k-points, 1,883 bands, 260 eV screening cutoff) on 4 vCPUs (Intel Xeon), summing to 4.0 min.", "G₀W₀@r²SCAN quasiparticle energies with their ground state (8 atoms, 128 k-points, 479 bands, 100 eV screening cutoff): 75 s on 16 vCPUs (Intel Xeon).", "r²SCAN single point with band energies (8 atoms, 54 k-points, bands at 4 k-points): 6 s on 4 vCPUs (Intel Xeon).", "r²SCAN+SOC single point with band energies (8 atoms, 54 k-points, with a search for the band edges over many further k-points): 8 s on 16 vCPUs (AMD EPYC).", "Together these used 39 vCPU-minutes."]}}